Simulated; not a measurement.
{"subject": "A step of wet etching: the Ge–Ge bond of GeH(GeH₃)F–GeH₃, attacked in water by HF₂⁻, with 3 further water molecules", "context": "The cluster is a free molecule that stands for one site of germanium, with no lattice to hold it. The etchant is met in buffered and dilute HF. Clusters and etchants are crossed systematically, so this needn't be a workable etch, and one step's rate isn't a film's etch rate.", "cluster_smiles": "[F][GeH:1]([GeH3])[GeH3:2]", "etchant_smiles": "[F-:3].F", "numbered_atoms": "1 is the centre, 2 leaves it, and 3 or an atom like it attacks. Protons on N, O, S and halogens are free to move, so the names are of the starting forms.", "total_charge": -1, "method": {"search": "A learned potential (OrbMol-v2), with a correction for the solvent that we fitted to DFT, searched at random for the complexes, intermediates and saddles, with protons passing directly or by way of the other molecules. It kept only paths on which the named etchant breaks the named bond, though a water may bind the centre too, and which leave the cluster's other bonds whole. So an attack by another of the molecules, on another bond or on a capping group may be faster. Most of that search ran on a quicker network that we taught to copy the potential, which then refined the lowest. All structures are closed shells, so no path by way of radicals, or of the solid's own electrons and holes, was searched.", "structures_and_vibrations": "B3LYP-D4 in PySCF, in a C-PCM continuum of water with SMD's radii (but at least 2 Å for metals), then converged the lowest candidates, followed each saddle downhill to both its ends by relaxations in short steps, and gave the vibrations, by differences of its forces. Its basis is def2-SVP on H to F, and def2-TZVP on heavier atoms without the main groups' f functions, with diffuse functions on N, chalcogens and halogens. Every structure, vibration and energy here is from DFT or beyond. ", "energies": "Final energies are single points by PySCF, in the def2-TZVPD basis with density fitting, in SMD's continuum of water at 25 °C, with SMD18's radii for Br and I and at least 2 Å for each metal. Elements past Kr have def2's scalar-relativistic core potentials, and there is no other relativity, no spin–orbit coupling and no counterpoise correction. The second continuum is C-PCM, with 1.2 times the van der Waals radii (1.32 Å for H, and at least 2.4 Å for metals) and no surface tensions. The values in a vacuum are on the same structures. There most ions with two or more negative charges don't bind their last electrons, which only the basis holds in. CCSD(T) is a composite estimate of its basis limit in a vacuum, with ωB97M-V's solvation energy added: Hartree–Fock in quadruple zeta, MP2's correlation extrapolated from triple and quadruple zeta (both by PySCF), and Psi4's DLPNO-CCSD(T) less its local MP2 in triple zeta, with its normal cut-offs, but for a tight one on pairs and looser ones on triples. The bases are jun-cc-pV(n+d)Z for H, B to F and Al to Cl, cc-pwCVnZ for the d block, and aug-cc-pwCVnZ less its highest diffuse shell for the heavier p block, with core potentials from Cu on. The d block's outer cores and the heavier p block's d shells are correlated, and other cores are frozen. On 14 small reactions of ours, the local approximation was 0.014 eV (0.6% of their mean size) from canonical CCSD(T) on average, and at most 0.04 eV (3%), and bound every complex a little too weakly.", "charges_and_bond_orders": "Charges, Wiberg's bond orders (both in intrinsic atomic orbitals) and frontier levels are ωB97M-V's in SMD. Atoms are numbered by their lines in that point's own structure, and angles are in degrees.", "free_energies": "A free energy adds to each method's energy the zero-point and thermal terms of a rigid rotor and harmonic oscillator, with Grimme's free-rotor entropy for soft modes, at 1 mol/L. Each state is the lowest arrangement that was found for it, with no symmetry number or entropy of conformers, so values are for one bond. Changes of conformer and of hydrogen bonds, the moves of protons away from an intermediate's centre or within the reactants' and products' complexes, and a metal's uptake of water are all taken to be fast.", "barriers_and_rates": "The barrier is the largest rise in free energy along the path, from the separate reactants, their complex, or any intermediate that is reached before that rise's top. B3LYP-D4, with estimated thermal terms, judges which minima off the path are so reached. But where such a minimum seemed deep enough to raise the barrier, and its way in lay within about 30 kJ/mol of that top, ωB97M-V at 25 °C settles it for all methods. Every method's barrier is along the path that is lowest by ωB97M-V, which needn't be its own lowest. Rates are Eyring's, with no tunnelling or recrossing. The continuum is that of pure water at 25 °C at every temperature, which is a rough stand-in for a hot or concentrated bath, and its own entropy is counted in the energy. Bringing molecules together costs a gas's entropy here, so a barrier from the separate reactants probably grows too fast with temperature, by roughly 15 kJ/mol in 100 K, and these rates give no reliable activation energy."}, "known_errors": "These calculations missed their check against measurements, in every method. On 31 measured rates of molecules in water, ωB97M-V's barriers are 13 kJ/mol (17%) off on average, which is over a hundredfold in rate. It orders 49 of 53 clearly different pairs of molecules' rates rightly, but its differences are about as far off as the measured ones are large. Against 19 etch rates of Si, Ge and their compounds, each taken as one site's barrier, it's 27 kJ/mol (30%) off, and orders only 16 of 21 clear pairs rightly, so it doesn't predict selectivities. Its 22 activation energies are 30 kJ/mol (51%) too low on average. No molecule tested an oxidation, fluoride's attack on Si, or any bond of Si or Ge but Si–O, and nothing tested HfO₂, ZrO₂, a low-k film or any III–V compound but AlN. For bonds of Ge, ωB97M-V rightly makes SiGe slower than Si in TMAH, but with a barrier 40 kJ/mol (46%) too high. That of Ge in H₂O₂ is 57 (83%) too high, which wrongly makes it slower than Si there, though it really etches far faster. In our own tests, three new searches in place of the one, with an earlier and less thorough way of following them up, moved 102 barriers by 4 kJ/mol (6%) on average, 13 of them by over 10, and by at most 26. Converging and vibrating the structures again in a triple-zeta basis on every atom moved 21 smaller cases' barriers by 1.2 kJ/mol (1.4%) on average, and by at most 4. The forces leave out the grid's response. Adding it, on a finer grid, moved 34 structures' free energies by 0.3 kJ/mol on average (0.4% of a typical barrier), and by at most 3.", "separate_reactants": {"about": "The zero of every level is the cluster alone at 1 mol/L, and the etchant together with its waters at 1 mol/L, each in the continuum. The etchant's waters are arranged as in a further search, for forms with fewer hydrogen bonds, whose softer vibrations lower the free energy. ", "cluster": {"centre": "Ge2", "centre's_charge": 0.63, "centre's_neighbours": [{"atoms": "Ge2–Ge4", "group": "GeH₃, which leaves", "length_ang": 2.442, "bond_order": 0.97, "charge": 0.28}, {"atoms": "Ge2–F1", "group": "F", "length_ang": 1.829, "bond_order": 0.57, "charge": -0.62, "hydrogen_bonds_accepted": 0, "angle_from_the_leaving_atom": 104}, {"atoms": "Ge2–Ge3", "group": "GeH₃", "length_ang": 2.442, "bond_order": 0.97, "charge": 0.28, "angle_from_the_leaving_atom": 117}, {"atoms": "Ge2–H5", "group": "H", "length_ang": 1.546, "bond_order": 0.94, "charge": -0.09, "angle_from_the_leaving_atom": 113}], "highest_filled_eV": -9.342, "lowest_empty_eV": 1.012}, "etchant_with_its_waters": {"molecules": "HF₂⁻ + 3 H₂O", "highest_filled_eV": -11.33, "imaginary_modes_counted_as_real_per_cm": ["52i"]}}, "mechanism": "associative: the centre takes a new group, and the bond breaks afterwards", "lowest_path_found": [{"point": "the reactants' complex", "molecules": "Ge₃H₇F + HF₂⁻ + 3 H₂O", "free_energy_at_25_C_kJ_per_mol": {"ωB97M-V": 39.2, "PBE0-D3(BJ)": 38.7, "r²SCAN-D4": 35.6, "LC-ωPBE-D3(BJ)": 40.8, "ωB97M-V in C-PCM": 33.3}, "energy_without_thermal_terms_by_ωB97M-V_kJ_per_mol": -32.3, "centre": "Ge2", "centre's_charge": 0.61, "centre's_neighbours": [{"atoms": "Ge2–Ge4", "group": "GeH₃, which leaves", "length_ang": 2.438, "bond_order": 0.97, "charge": 0.27}, {"atoms": "Ge2–F1", "group": "F", "length_ang": 1.863, "bond_order": 0.51, "charge": -0.65, "hydrogen_bonds_accepted": 0, "angle_from_the_leaving_atom": 101}, {"atoms": "Ge2–Ge3", "group": "GeH₃", "length_ang": 2.442, "bond_order": 0.97, "charge": 0.27, "angle_from_the_leaving_atom": 119}, {"atoms": "Ge2–H10", "group": "H", "length_ang": 1.54, "bond_order": 0.94, "charge": -0.09, "angle_from_the_leaving_atom": 116}]}, {"point": "held point 1", "what": "No lower saddle was found for this part, in which Ge2–F5 forms. In its place this is the structure relaxed with Ge2–F5 held apart, from which DFT falls to the bonded side when it's let go.", "force_left_on_that_bond_eV_per_ang": 0.1, "free_energy_at_25_C_kJ_per_mol": {"ωB97M-V": 54.7, "PBE0-D3(BJ)": 49.9, "r²SCAN-D4": 45.7, "LC-ωPBE-D3(BJ)": 52.9, "ωB97M-V in C-PCM": 58.1}, "energy_without_thermal_terms_by_ωB97M-V_kJ_per_mol": -14.9, "centre": "Ge2", "centre's_charge": 0.62, "centre's_neighbours": [{"atoms": "Ge2–Ge4", "group": "GeH₃, which leaves", "length_ang": 2.445, "bond_order": 0.96, "charge": 0.27}, {"atoms": "Ge2–F1", "group": "F", "length_ang": 1.835, "bond_order": 0.56, "charge": -0.62, "hydrogen_bonds_accepted": 0, "angle_from_the_leaving_atom": 103}, {"atoms": "Ge2–Ge3", "group": "GeH₃", "length_ang": 2.443, "bond_order": 0.97, "charge": 0.27, "angle_from_the_leaving_atom": 117}, {"atoms": "Ge2–F5", "group": "F", "length_ang": 3.367, "bond_order": 0, "charge": -0.71, "hydrogen_bonds_accepted": 2, "angle_from_the_leaving_atom": 76}, {"atoms": "Ge2–H10", "group": "H", "length_ang": 1.543, "bond_order": 0.94, "charge": -0.08, "angle_from_the_leaving_atom": 115}]}, {"point": "intermediate 1", "what": "an adduct", "molecules": "Ge₃H₈F₃⁻ + 3 H₂O", "free_energy_at_25_C_kJ_per_mol": {"ωB97M-V": 29.7, "PBE0-D3(BJ)": 35.2, "r²SCAN-D4": 26.9, "LC-ωPBE-D3(BJ)": 35.4, "ωB97M-V in C-PCM": 25.3}, "energy_without_thermal_terms_by_ωB97M-V_kJ_per_mol": -43.1, "centre": "Ge2", "centre's_charge": 0.61, "centre's_neighbours": [{"atoms": "Ge2–Ge4", "group": "GeH₃, which leaves", "length_ang": 2.439, "bond_order": 0.97, "charge": 0.27}, {"atoms": "Ge2–F1", "group": "F", "length_ang": 1.94, "bond_order": 0.42, "charge": -0.64, "hydrogen_bonds_accepted": 1, "angle_from_the_leaving_atom": 95}, {"atoms": "Ge2–Ge3", "group": "GeH₃", "length_ang": 2.435, "bond_order": 0.97, "charge": 0.27, "angle_from_the_leaving_atom": 126}, {"atoms": "Ge2–F5", "group": "F", "length_ang": 2.252, "bond_order": 0.21, "charge": -0.63, "hydrogen_bonds_accepted": 1, "angle_from_the_leaving_atom": 87}, {"atoms": "Ge2–H10", "group": "H", "length_ang": 1.54, "bond_order": 0.94, "charge": -0.09, "angle_from_the_leaving_atom": 116}]}, {"point": "held point 2", "what": "No lower saddle was found for this part, in which Ge2–Ge4 breaks. In its place this is the structure relaxed with Ge2–Ge4 held apart, from which DFT falls to the bonded side when it's let go.", "force_left_on_that_bond_eV_per_ang": 0.08, "free_energy_at_25_C_kJ_per_mol": {"ωB97M-V": 141.8, "PBE0-D3(BJ)": 146.0, "r²SCAN-D4": 138.6, "LC-ωPBE-D3(BJ)": 164.8, "ωB97M-V in C-PCM": 142.5}, "energy_without_thermal_terms_by_ωB97M-V_kJ_per_mol": 75.1, "centre": "Ge2", "centre's_charge": 1.13, "centre's_neighbours": [{"atoms": "Ge2–Ge4", "group": "GeH₃, which leaves", "length_ang": 3.997, "bond_order": 0, "charge": -0.4}, {"atoms": "Ge2–F1", "group": "F", "length_ang": 1.795, "bond_order": 0.62, "charge": -0.59, "hydrogen_bonds_accepted": 0, "angle_from_the_leaving_atom": 170}, {"atoms": "Ge2–Ge3", "group": "GeH₃", "length_ang": 2.445, "bond_order": 0.94, "charge": 0.31, "angle_from_the_leaving_atom": 80}, {"atoms": "Ge2–F5", "group": "F", "length_ang": 1.814, "bond_order": 0.58, "charge": -0.57, "hydrogen_bonds_accepted": 2, "angle_from_the_leaving_atom": 83}, {"atoms": "Ge2–H10", "group": "H", "length_ang": 1.534, "bond_order": 0.91, "charge": -0.08, "angle_from_the_leaving_atom": 66}]}, {"point": "intermediate 2", "what": "an intermediate with the bond broken and a new group on the centre", "molecules": "Ge₂H₄F₂ + GeH₃⁻ + HF + 3 H₂O", "free_energy_at_25_C_kJ_per_mol": {"ωB97M-V": 130.2, "PBE0-D3(BJ)": 137.8, "r²SCAN-D4": 126.5, "LC-ωPBE-D3(BJ)": 153.1, "ωB97M-V in C-PCM": 118.4}, "energy_without_thermal_terms_by_ωB97M-V_kJ_per_mol": 65.9, "centre": "Ge2", "centre's_charge": 1.11, "centre's_neighbours": [{"atoms": "Ge2–Ge4", "group": "GeH₃, which leaves", "length_ang": 3.869, "bond_order": 0, "charge": -0.39}, {"atoms": "Ge2–F1", "group": "F", "length_ang": 1.822, "bond_order": 0.56, "charge": -0.62, "hydrogen_bonds_accepted": 0, "angle_from_the_leaving_atom": 94}, {"atoms": "Ge2–Ge3", "group": "GeH₃", "length_ang": 2.433, "bond_order": 0.94, "charge": 0.29, "angle_from_the_leaving_atom": 79}, {"atoms": "Ge2–F5", "group": "F", "length_ang": 1.805, "bond_order": 0.59, "charge": -0.6, "hydrogen_bonds_accepted": 0, "angle_from_the_leaving_atom": 166}, {"atoms": "Ge2–H10", "group": "H", "length_ang": 1.529, "bond_order": 0.91, "charge": -0.09, "angle_from_the_leaving_atom": 61}]}, {"point": "saddle 1", "what": "Between the two ends of its descents, H17 moves from F6 to O7 and H18 moves from O7 to Ge4.", "unstable_mode_per_cm": "834i", "that_mode_mostly_changes": ["O7–H18", "Ge4–H18"], "free_energy_at_25_C_kJ_per_mol": {"ωB97M-V": 147.3, "PBE0-D3(BJ)": 147.8, "r²SCAN-D4": 134.2, "LC-ωPBE-D3(BJ)": 161.5, "ωB97M-V in C-PCM": 153.8}, "energy_without_thermal_terms_by_ωB97M-V_kJ_per_mol": 98.3, "centre": "Ge2", "centre's_charge": 1.13, "centre's_neighbours": [{"atoms": "Ge2–Ge4", "group": "GeH₃, which leaves", "length_ang": 3.922, "bond_order": 0, "charge": -0.19}, {"atoms": "Ge2–F1", "group": "F", "length_ang": 1.821, "bond_order": 0.57, "charge": -0.56, "hydrogen_bonds_accepted": 2, "angle_from_the_leaving_atom": 89}, {"atoms": "Ge2–Ge3", "group": "GeH₃", "length_ang": 2.445, "bond_order": 0.94, "charge": 0.32, "angle_from_the_leaving_atom": 76}, {"atoms": "Ge2–F5", "group": "F", "length_ang": 1.795, "bond_order": 0.62, "charge": -0.59, "hydrogen_bonds_accepted": 0, "angle_from_the_leaving_atom": 171}, {"atoms": "Ge2–H10", "group": "H", "length_ang": 1.532, "bond_order": 0.91, "charge": -0.07, "angle_from_the_leaving_atom": 68}], "other_changing_bonds": [{"atoms": "Ge4–H18", "length_ang": 1.933, "bond_order": 0.46}, {"atoms": "F6–H17", "length_ang": 1.369, "bond_order": 0.24}, {"atoms": "O7–H17", "length_ang": 1.059, "bond_order": 0.6}, {"atoms": "O7–H18", "length_ang": 1.175, "bond_order": 0.45}], "other_imaginary_modes_counted_as_real_per_cm": ["27i", "22i"]}, {"point": "the products' complex", "molecules": "Ge₂H₄F₃⁻ + GeH₄ + 3 H₂O", "free_energy_at_25_C_kJ_per_mol": {"ωB97M-V": 8.3, "PBE0-D3(BJ)": 29.8, "r²SCAN-D4": 11.0, "LC-ωPBE-D3(BJ)": 19.5, "ωB97M-V in C-PCM": 12.5}, "energy_without_thermal_terms_by_ωB97M-V_kJ_per_mol": -56.3, "centre": "Ge2", "centre's_charge": 1.15, "centre's_neighbours": [{"atoms": "Ge2–Ge4", "group": "GeH₄, which leaves", "length_ang": 4.847, "bond_order": 0, "charge": 0.38}, {"atoms": "Ge2–F1", "group": "F", "length_ang": 1.949, "bond_order": 0.41, "charge": -0.65, "hydrogen_bonds_accepted": 1}, {"atoms": "Ge2–Ge3", "group": "GeH₃", "length_ang": 2.435, "bond_order": 0.94, "charge": 0.26}, {"atoms": "Ge2–F5", "group": "F", "length_ang": 1.819, "bond_order": 0.56, "charge": -0.58, "hydrogen_bonds_accepted": 1}, {"atoms": "Ge2–F6", "group": "F", "length_ang": 1.95, "bond_order": 0.41, "charge": -0.65, "hydrogen_bonds_accepted": 1}, {"atoms": "Ge2–H10", "group": "H", "length_ang": 1.534, "bond_order": 0.9, "charge": -0.11}]}], "barrier": {"at_25_C_kJ_per_mol": {"ωB97M-V": 147.3, "PBE0-D3(BJ)": 147.8, "r²SCAN-D4": 138.6, "LC-ωPBE-D3(BJ)": 164.8, "ωB97M-V in C-PCM": 153.8}, "range_over_the_methods_kJ_per_mol": 26.2, "that_range_as_percent_of_ωB97M-V's_barrier": 18, "by_ωB97M-V_it_runs": "from the separate reactants to saddle 1", "its_parts_by_ωB97M-V_kJ_per_mol": {"energy_in_a_vacuum": 70.2, "the_continuum": 28.1, "zero_point_energy": -6.8, "thermal_enthalpy": -1.5, "minus_T_times_entropy": 57.2}, "the_same_rise_by_the_structures'_B3LYP-D4_kJ_per_mol": 156.8}, "rates": [{"celsius": 25, "barrier_by_ωB97M-V_kJ_per_mol": 147.3, "log10_of_the_rate_per_second_with_1_mol_per_L_of_etchant": {"ωB97M-V": -13.0, "PBE0-D3(BJ)": -13.1, "r²SCAN-D4": -11.5, "LC-ωPBE-D3(BJ)": -16.1, "ωB97M-V in C-PCM": -14.1}, "log10_of_the_dilute_rate_constant_from_the_separate_reactants_by_ωB97M-V_L_per_mol_s": -13.0}, {"celsius": 80, "barrier_by_ωB97M-V_kJ_per_mol": 157.9, "log10_of_the_rate_per_second_with_1_mol_per_L_of_etchant": {"ωB97M-V": -10.5, "PBE0-D3(BJ)": -10.6, "r²SCAN-D4": -9.3, "LC-ωPBE-D3(BJ)": -13.2, "ωB97M-V in C-PCM": -11.4}}], "another_path": {"mechanism": "direct: no adduct of the new group was found to lie on the path", "points": ["the reactants' complex", {"point": "held point 3", "what": "No lower saddle was found for this part, in which Ge2–F5 forms and Ge2–Ge4 breaks. In its place this is the structure relaxed with Ge2–Ge4 held apart, from which DFT falls to the bonded side when it's let go.", "force_left_on_that_bond_eV_per_ang": 0.02, "free_energy_at_25_C_kJ_per_mol": {"ωB97M-V": 145.4, "PBE0-D3(BJ)": 155.1, "r²SCAN-D4": 145.9, "LC-ωPBE-D3(BJ)": 171.9, "ωB97M-V in C-PCM": 142.0}, "energy_without_thermal_terms_by_ωB97M-V_kJ_per_mol": 76.6, "centre": "Ge2", "centre's_charge": 1.11, "centre's_neighbours": [{"atoms": "Ge2–Ge4", "group": "GeH₃, which leaves", "length_ang": 3.999, "bond_order": 0, "charge": -0.44}, {"atoms": "Ge2–F1", "group": "F", "length_ang": 1.825, "bond_order": 0.56, "charge": -0.62, "hydrogen_bonds_accepted": 0, "angle_from_the_leaving_atom": 123}, {"atoms": "Ge2–Ge3", "group": "GeH₃", "length_ang": 2.441, "bond_order": 0.94, "charge": 0.29, "angle_from_the_leaving_atom": 77}, {"atoms": "Ge2–F5", "group": "F", "length_ang": 1.814, "bond_order": 0.57, "charge": -0.57, "hydrogen_bonds_accepted": 1, "angle_from_the_leaving_atom": 140}, {"atoms": "Ge2–H10", "group": "H", "length_ang": 1.528, "bond_order": 0.91, "charge": -0.08, "angle_from_the_leaving_atom": 57}]}, "intermediate 2", "saddle 1", "the products' complex"], "barrier_at_25_C_kJ_per_mol": {"ωB97M-V": 147.3, "PBE0-D3(BJ)": 155.1, "r²SCAN-D4": 145.9, "LC-ωPBE-D3(BJ)": 171.9, "ωB97M-V in C-PCM": 153.8}}, "net_reaction": {"about": "That bond's reaction with the neutral reagent, between separate molecules in the continuum with no explicit water, each at 1 mol/L but for water, which is pure. Against eight measured equilibria, ωB97M-V's net reactions are 28 kJ/mol (109%) too favourable for the four in which HF replaces a borate's OH, and 6 (47%) off on average for the rest. Against the NBS tables (Wagman et al., J. Phys. Chem. Ref. Data 11, Suppl. 2, 1982), ωB97M-V in SMD hydrates a lone HF 14 kJ/mol (43%) too weakly, and a water 4 kJ/mol (16%) too strongly, which by itself makes the side with HF too high.", "smiles": "F + [F][GeH]([GeH3])[GeH3] >> [F][GeH]([F])[GeH3] + [GeH4]", "free_energy_at_25_C_kJ_per_mol": {"ωB97M-V": -42.8, "PBE0-D3(BJ)": -28.5, "r²SCAN-D4": -42.4, "LC-ωPBE-D3(BJ)": -37.6, "CCSD(T)": -32.8, "ωB97M-V in C-PCM": -38.4}, "energy_without_thermal_terms_by_ωB97M-V_kJ_per_mol": -34.3}, "other_saddles_or_held_points": {"about": "These are the structures' own B3LYP-D4 energies, with no thermal terms, above the reactants' complex. None is on the paths above.", "list": [{"between": ["an intermediate with the bond broken and a new group on the centre", "an adduct"], "is_a_saddle": true, "energy_kJ_per_mol": 134.7, "changing_bonds_ang": ["Ge–Ge 3.38", "Ge–F 1.84"]}]}, "starts_in_the_search": 8529, "series": ["Ge(GeH₃)–GeH₃, with H or F on the centre, in which what changes is the number of F groups on the centre", "GeH(GeH₃)F–GeH₃ with each etchant"], "structures_ang": {"the separate cluster": ["F 1.054 2.004 -0.626", "Ge 0.324 0.703 0.434", "Ge -2.019 0.605 -0.248", "Ge 1.699 -1.270 0.008", "H 0.530 1.302 1.844", "H -2.104 0.180 -1.725", "H -2.745 -0.435 0.626", "H -2.685 1.982 -0.069", "H 3.180 -0.958 0.292", "H 1.537 -1.699 -1.462", "H 1.228 -2.412 0.928"], "the reactants' complex": ["F -0.722 3.020 -2.516", "Ge -0.132 1.953 -1.106", "Ge -1.595 0.022 -1.408", "Ge 2.235 1.744 -1.651", "F -2.056 -2.334 2.610", "F -0.633 -3.406 1.179", "O 0.693 0.579 1.014", "O -1.361 0.294 2.905", "O 1.214 -1.892 0.074", "H -0.484 2.902 0.055", "H -2.080 -0.542 -0.062", "H -2.817 0.451 -2.248", "H -0.838 -1.084 -2.170", "H 2.581 0.263 -1.894", "H 2.555 2.546 -2.930", "H 3.107 2.274 -0.496", "H 0.514 -2.478 0.463", "H -1.365 -2.859 1.912", "H 1.508 0.951 1.385", "H -1.623 -0.646 2.806", "H 0.936 -0.333 0.696", "H 0.999 -1.838 -0.870", "H -0.637 0.413 2.252"], "held point 1": ["F 1.089 0.644 -3.786", "Ge 0.824 0.000 -2.088", "Ge -0.219 1.897 -0.955", "Ge -0.559 -1.984 -2.448", "F 0.870 -1.602 0.872", "F -1.907 0.276 2.921", "O -1.529 -1.363 1.245", "O 2.200 0.490 1.506", "O 0.382 1.862 3.109", "H 2.276 -0.300 -1.663", "H 0.845 2.883 -0.437", "H -1.113 2.616 -1.986", "H -1.086 1.408 0.213", "H -0.769 -2.165 -3.964", "H -1.931 -1.790 -1.775", "H 0.116 -3.242 -1.874", "H -1.743 -0.447 2.158", "H -0.503 -1.464 1.068", "H -1.917 -1.077 0.403", "H 1.693 -0.329 1.224", "H 2.385 0.967 0.683", "H 1.029 1.400 2.526", "H -0.430 1.321 3.047"], "intermediate 1": ["F -0.907 -2.549 -0.424", "Ge -0.253 -1.460 1.043", "Ge -2.089 0.138 0.996", "Ge 1.964 -1.108 0.087", "F 0.448 -0.253 2.810", "F 1.319 1.830 2.303", "O 0.897 2.934 -0.227", "O -0.401 -1.224 -2.691", "O -0.616 1.452 -2.064", "H -0.366 -2.597 2.075", "H -2.912 -0.015 -0.300", "H -1.577 1.584 1.097", "H -3.020 -0.131 2.198", "H 3.030 -1.129 1.201", "H 2.055 0.235 -0.656", "H 2.270 -2.243 -0.913", "H 0.924 0.889 2.534", "H 0.385 2.326 -0.804", "H 0.998 2.470 0.626", "H -0.596 -1.763 -1.889", "H 0.519 -1.435 -2.911", "H -0.521 0.487 -2.257", "H -1.551 1.562 -1.835"], "held point 2": ["F -3.648 1.751 -1.265", "Ge -2.355 0.558 -0.909", "Ge -1.719 -0.568 -2.985", "Ge 0.254 -2.099 0.544", "F -1.075 1.753 -0.437", "F 3.933 -0.168 2.443", "O 1.566 0.622 -1.041", "O -0.159 1.200 2.251", "O 2.448 1.445 1.408", "H -2.774 -0.060 0.431", "H -2.793 -0.198 -4.018", "H -1.704 -2.071 -2.693", "H -0.339 -0.039 -3.385", "H 1.247 -3.208 1.134", "H -0.201 -1.576 1.999", "H -0.988 -3.097 0.399", "H 3.302 0.496 2.007", "H 0.778 1.191 -1.086", "H 1.193 -0.241 -0.717", "H -0.223 0.225 2.200", "H -0.546 1.500 1.408", "H 2.248 1.171 0.474", "H 1.556 1.411 1.838"], "intermediate 2": ["F 2.654 1.114 2.012", "Ge 0.978 0.636 1.483", "Ge -0.111 2.697 0.787", "Ge 1.873 0.702 -2.280", "F 0.438 0.177 3.143", "F -0.886 -3.032 -1.515", "O -1.222 -2.952 1.214", "O -1.440 -0.263 0.915", "O -1.122 -0.670 -1.751", "H 1.244 -0.682 0.755", "H -0.671 2.501 -0.626", "H -1.243 2.971 1.792", "H 0.932 3.824 0.821", "H 2.340 1.917 -3.213", "H 3.258 -0.094 -2.396", "H 2.272 1.441 -0.913", "H -0.975 -1.989 -1.650", "H -2.017 -3.441 1.475", "H -1.119 -3.126 0.253", "H -2.201 0.135 1.365", "H -1.450 -1.229 1.145", "H -1.298 -0.375 -0.821", "H -0.233 -0.262 -1.992"], "saddle 1": ["F 1.006 -0.752 -1.251", "Ge 1.434 -1.957 0.045", "Ge 3.266 -1.017 1.362", "Ge -0.338 0.323 2.699", "F 2.098 -3.222 -1.041", "F -2.514 1.213 -1.147", "O -0.298 1.466 -0.190", "O -1.707 -1.013 -2.393", "O -3.066 3.008 -2.992", "H 0.071 -2.514 0.472", "H 3.404 -1.879 2.622", "H 4.510 -1.110 0.468", "H 2.895 0.432 1.685", "H 0.360 1.151 3.851", "H -1.706 0.001 3.425", "H 0.389 -1.062 2.939", "H -1.273 1.376 -0.593", "H -0.334 1.048 0.908", "H 0.249 0.807 -0.667", "H -0.775 -1.042 -2.118", "H -2.057 -0.203 -1.949", "H -2.761 2.626 -3.828", "H -2.851 2.321 -2.308"], "the products' complex": ["F -1.465 -2.284 0.664", "Ge -1.528 -0.527 1.504", "Ge 0.854 -0.503 2.012", "Ge 1.700 1.194 -1.675", "F -2.032 0.130 -0.115", "F -1.732 1.291 2.178", "O -1.264 -0.838 -2.643", "O 0.225 -2.838 -1.314", "O -0.437 3.412 1.170", "H -2.755 -0.963 2.315", "H 1.574 -1.672 1.320", "H 1.457 0.836 1.562", "H 1.003 -0.638 3.540", "H 1.812 1.315 -3.206", "H 1.860 -0.277 -1.261", "H 2.808 2.034 -1.014", "H 0.327 1.716 -1.224", "H -1.577 -0.429 -1.814", "H -0.691 -1.567 -2.320", "H 1.067 -2.418 -1.082", "H -0.358 -2.667 -0.536", "H 0.058 3.072 0.410", "H -0.903 2.621 1.528"], "held point 3": ["F 2.224 -2.313 1.575", "Ge 0.990 -1.081 1.035", "Ge 2.069 -0.104 -0.925", "Ge 1.234 2.791 2.002", "F -0.239 -2.327 0.554", "F -2.986 -0.181 1.756", "O -1.454 0.160 -2.204", "O -0.953 -2.525 -2.112", "O -1.032 0.443 0.414", "H 0.531 -0.535 2.386", "H 1.916 -1.138 -2.052", "H 3.549 0.082 -0.559", "H 1.404 1.224 -1.291", "H 1.066 4.363 2.310", "H -0.009 2.803 0.962", "H 0.290 2.359 3.232", "H -2.198 0.084 1.207", "H -1.283 -0.813 -2.274", "H -0.726 0.578 -2.690", "H -1.754 -3.064 -2.199", "H -0.721 -2.564 -1.162", "H -0.718 1.356 0.609", "H -1.199 0.401 -0.572"]}, "run_times": ["search by a learned potential (OrbMol-v2) plus a model of solvation, 6 runs (11 to 23 atoms): 69 to 1,151 s each on 16 vCPUs (AMD EPYC, Intel Xeon).", "convergence of saddles, with the descents to their ends, by B3LYP-D4 in C-PCM water, in PySCF, 9 runs (23 atoms): 312 to 806 s each on 8 vCPUs (AMD EPYC).", "relaxation of the lowest candidates by B3LYP-D4 in C-PCM water, in PySCF, 8 runs (23 atoms): 50 to 580 s each on 8 vCPUs (AMD EPYC, Intel Xeon).", "vibrations by B3LYP-D4 in C-PCM water, in PySCF, 8 runs (23 atoms): 717 to 948 s each on 16 vCPUs (AMD EPYC, Intel Xeon).", "def2-TZVPD single points in PySCF, in four functionals in SMD water, and in ωB97M-V also in C-PCM and a vacuum, 14 runs (2 to 23 atoms): 11 to 1,064 s each on 4 vCPUs (AMD EPYC, Intel Xeon).", "relaxed scan of a bond by B3LYP-D4 in C-PCM water, in PySCF, 3 runs (23 atoms): 554 to 1,365 s each on 8 vCPUs (AMD EPYC, Intel Xeon).", "relaxation of the lowest candidates by B3LYP-D4 in C-PCM water, in PySCF, 8 runs (2 to 12 atoms): 12 to 130 s each on 4 vCPUs (AMD EPYC, Intel Xeon).", "vibrations by B3LYP-D4 in C-PCM water, in PySCF, 7 runs (2 to 12 atoms): 7 to 311 s each on 4 vCPUs (AMD EPYC, Intel Xeon).", "search by a learned potential (OrbMol-v2) plus a model of solvation, 3 runs (2 to 8 atoms): 11 to 19 s each on 4 vCPUs (AMD EPYC)."]}